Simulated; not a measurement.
{"formula": "KLuW2O8", "space_group": "C2/c", "property": "the optical frequencies, with the atoms that move in each", "method": {"name": "lattice dynamics at Γ, starting from the crystal as relaxed in r²SCAN+rVV10", "program": "our DFT code", "run_in": "r²SCAN+rVV10", "as_run": ["Our DFT code calculated the vibrations at Γ from displacements in r²SCAN+rVV10, for the relaxed crystal."], "in_general": "The harmonic frequencies at the zone centre of the primitive cell are calculated in the ground state's own method and magnetic order, for a metal or an insulator. They leave out the longitudinal shift, anharmonicity and the rest of the zone, so they can't show that a crystal is stable. Against 15 or more crystals' measurements, r²SCAN's and HSE06's highest frequency was typically 2 or 3% off, more if soft. Our DFT code gives the force constants, or VASP the forces on displaced atoms, from which our own scripts take them. The scripts impose the crystal's symmetry and the acoustic sum rule, and find the modes."}, "notes": ["Our DFT code calculated the vibrations at Γ from displacements in r²SCAN+rVV10, for the relaxed crystal."], "structure": {"cell": {"a": 10.542, "b": 10.196, "c": 7.45, "beta": 130.65}, "sites": [["K", "4e", 0, 0.2005, 0.25], ["Lu", "4e", 0, 0.7723, 0.25], ["W", "8f", 0.1983, 0.5, 0.2356], ["O", "8f", 0.0231, 0.39, 0.9689], ["O", "8f", 0.1227, 0.0828, 0.687], ["O", "8f", 0.1923, 0.4231, 0.4458], ["O", "8f", 0.2228, 0.1596, 0.1222]], "relaxed_in": "r²SCAN+rVV10", "starting_structure": "a measured one from the Crystallography Open Database"}, "values": {"lowest_optical_vibration_at_Γ_in_cm⁻¹": 66, "highest_vibration_at_Γ_without_the_longitudinal_shift_in_cm⁻¹": 943}, "notes_on_the_results": {"notes": ["Optical vibrations at Γ in cm⁻¹, each with the element that has the largest share of its kinetic energy: 66 (55% Lu), 88 (81% W), 100 (49% Lu), 101 (49% W), 105 (46% W), 111 (62% Lu), 113 (51% W), 113 (52% Lu), 118 (84% K), 123 (55% W), 132 (49% K), 134 (80% K), 148 (71% K), 151 (70% W), 161 (50% K), 161 (69% K), 163 (89% O), 174 (66% W), 182 (81% O), 183 (88% O), 191 (47% W), 200 (51% W), 205 (91% O), 224 (44% O), 230 (47% W), 239 (93% O), 239 (88% O), 264 (87% O), 266 (66% O), 286 (91% O), 287 (82% O), 291 (99% O), 302 (96% O), 303 (95% O), 306 (99% O), 319 (91% O), 329 (95% O), 348 (93% O), 352 (86% O), 354 (95% O), 373 (89% O), 376 (94% O), 383 (94% O), 400 (93% O), 411 (88% O), 422 (96% O), 433 (96% O), 440 (99% O), 442 (99% O), 455 (99% O), 467 (88% O), 530 (100% O), 534 (100% O), 610 (91% O), 628 (91% O), 686 (98% O), 691 (97% O), 727 (95% O), 750 (95% O), 766 (93% O), 774 (93% O), 780 (92% O), 783 (92% O), 813 (91% O), 842 (93% O), 887 (99% O), 917 (97% O), 930 (98% O), 943 (97% O). In a polar crystal these are the transverse frequencies.", "Each element's frequency in cm⁻¹, if one of its atoms moved in every primitive cell, all in step, with the other atoms held, as a root mean square over sites and directions: K 140, Lu 141, W 270 and O 526. The root mean square of all the frequencies at Γ, with the three acoustic ones as zero, is 447 cm⁻¹."]}, "run_times": {"this_calculation": ["Our DFT code, r²SCAN+rVV10 finite-difference Γ-point phonons with their ground state (24 atoms, 32 k-points): 2.1 min on 16 vCPUs (AMD EPYC)."]}}